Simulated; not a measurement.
{"formula": "ScAuGe", "space_group": "P6_3mc", "property": "orbital make-up of the electronic states", "method": {"name": "r²SCAN, with Löwdin's projections of the states", "program": "our DFT code", "known_error": "In our tests on 61 crystals, our DFT code and VASP agreed within 0.05 eV on a centre and 1 point on a share nine times in ten, but another choice of orbitals often changes a share by 10 to 60% of itself, and typically moves a centre by 0.1 eV, or by 0.3 for an early metal's d and 0.7 for a metal's p."}, "notes": ["Our DFT code projects the states on free atoms' orbitals, made orthogonal by Löwdin's method, and our own script averages over energy, so counts and shares are approximate.", "A shell's centre is the mean energy of the middle 80% of its filled states, over all its element's atoms, and its marks are the means around their 10% and 90% points. Its count includes its share of the bonds, so a formally empty shell has one too.", "Energies are from the Fermi level, and states are counted down to −12 eV, or −17 for Sc 3d, Ge 4s and Ge 4p. A shell may have gaps between its marks, so its centre is a mean and needn't be a level. Weight in a distant band can pull a mark far out, and the centre too.", "Densities of states are of both spins, and are converged to about 5%, except beside narrow peaks and in dips. Those at the Fermi level are averaged over about 0.1 eV, so beside a steep edge they take in its tail.", "The rest of the states lies in shells that aren't named, such as most elements' outer s, or in no orbital, as between the atoms. Most metals' empty p shells aren't projected on, so their neighbours' counts and shares take in part of that weight.", "The d shell of Sc is wide enough to take in part of the neighbours' states, so its weight in the filled states and at the Fermi level can be too high.", "These states are calculated without spin–orbit coupling, which would split Au 5d."], "caution": "Some of these results are doubtful; see the notes after them.", "structure": {"cell": {"a": 4.324, "c": 6.913}, "sites": [["Sc", "2a", 0, 0, 0], ["Au", "2b", "1/3", "2/3", 0.195], ["Ge", "2b", "1/3", "2/3", 0.7979]], "relaxed_in": "r²SCAN", "starting_structure": "a measured one from the Crystallography Open Database"}, "values": {"filled_shells": {"Sc 3d": {"electrons_per_atom": 1.9, "centre_eV": -3.1, "lower_mark_eV": -7.6, "upper_mark_eV": -1.0}, "Au 5d": {"electrons_per_atom": 9.5, "centre_eV": -6.21, "lower_mark_eV": -7.1, "upper_mark_eV": -4.6}, "Ge 4s": {"electrons_per_atom": 1.5, "centre_eV": -9.83, "lower_mark_eV": -11.3, "upper_mark_eV": -4.2}, "Ge 4p": {"electrons_per_atom": 3.4, "centre_eV": -4.0, "lower_mark_eV": -7.2, "upper_mark_eV": -1.6}}, "states_at_the_fermi_level_per_eV_per_atom": 0.14, "mean_states_per_eV_per_atom_in_ranges_from_the_fermi_level": {"−1.5 to 0 eV": 0.17, "−0.3 to 0 eV": 0.037, "0 to 0.3 eV": 0.68, "0 to 1.5 eV": 1.04}, "shares_at_the_fermi_level_percent": {"Sc 3d": 78, "Ge 4p": 9, "Au 5d": 6, "Ge 4s": 1, "the rest": 6}, "states_at_the_fermi_level_per_eV_per_atom_of_its_element": {"Sc 3d": 0.33, "Au 5d": 0.027, "Ge 4s": 0.003, "Ge 4p": 0.036}}, "ground_state": {"method": "r²SCAN", "program": "our DFT code", "energy_above_hull_meV_per_atom": 0, "magnetic_order": "none"}, "notes_on_the_results": {"notes": ["Averaged over about 0.1 eV, the curve that gives the ranges' means has 0.371 at its own Fermi level, so the figures at the Fermi level depend much on how the states are smeared and sampled.", "Within 1.5 eV of the Fermi level the density of states, per eV and atom and averaged over about 0.1 eV, is highest (1.65) at +0.50 eV. It stays above half of that from +0.33 to +0.68 eV. Within 1.5 eV of the Fermi level it is lowest (0.033) at −0.20 eV."]}, "run_times": {"this_property": ["Our DFT code, r²SCAN single point with density of states (6 atoms, 500 k-points, 3,240-point k-mesh for the density of states): 25 s on 4 vCPUs (AMD EPYC)."]}}